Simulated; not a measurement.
{"formula": "ZnInAlO4", "space_group": "Cmcm", "property": "vacancy", "of": {"defect": "O vacancy", "site": ["O", "8f", 0, 0.2409, 0.5213], "charge": 0}, "method": {"name": "r²SCAN supercell, relaxed in a fixed cell", "program": "dft", "known_error": "In 25 pure metals the vacancy's energy was 0.3 eV from the measured one on average and up to 1.1 eV off, and O's in twelve oxides 0.8 eV and up to 1.9; no alloy or metallic compound was checked, and of magnetic compounds only two oxides, whose O vacancies were 0.3 and 0.9 eV too high."}, "notes": ["It is in a supercell of 112 atoms that repeats every 11.5 Å.", "In the compound the chemical potential of O is at most its element's, and wherever it is lower, the vacancy costs less by as much.", "Only the neutral defect was calculated, though in a crystal with a gap a charged one may cost less.", "An element's sites are numbered in the order in which the structure lists them.", "The remaining notes are on the crystal's structure and ground state.", "The gap of an oxide of Zn, Cd, In or tetravalent Sn in r²SCAN is often half the real one."], "values": {"formation_energy_with_its_atom_put_in_its_element_eV": 5.2, "the_same_with_no_atom_moved_eV": 5.46, "element_as": "O₂ molecules", "change_of_net_moment_muB": 0.0}, "structure": {"cell": {"a": 5.771, "b": 8.797, "c": 6.348}, "sites": [["Zn", "4c", 0, 0.3353, 0.25], ["In", "4a", 0, 0, 0], ["Al", "4c", 0, 0.6494, 0.25], ["O", "8f", 0, 0.2409, 0.5213], ["O", "8g", 0.2355, 0.5143, 0.25]], "relaxed_in": "r²SCAN", "starting_structure": "a calculated one from the Alexandria database"}, "ground_state": {"method": "r²SCAN", "program": "dft", "energy_above_hull_meV_per_atom": 92, "magnetic_order": "none"}, "notes_on_the_results": {"notes": ["Of the sites that DFT relaxed, the cheapest is O1.", "Relaxing moves the nearest atoms: 1 Al by 0.05 Å inwards; 1 Zn by 0.26 Å inwards.", "The crystal's gap in r²SCAN is 2.22 eV, and the vacancy leaves 2.0 electrons in it, about 0.7 eV above the valence band.", "A learned potential (PET-OMat) gave DFT its first guesses, and found no other low minimum by pushing the atoms around this vacancy. Also relaxed: O2, 0.29 eV higher (its largest move is Zn's 0.25 Å and its highest filled level lies about 0.8 eV above the valence band)."]}, "run_times": {"this_property": ["The learned potential PET-OMat, relaxations of a supercell with a vacancy (111 atoms, 2 defect positions): 57 s on 16 vCPUs (Intel Xeon).", "r²SCAN relaxation in a fixed cell (111 atoms, 8 k-points, 5 steps): 4 s on one H100 GPU.", "r²SCAN relaxation in a fixed cell, 2 runs (8 k-points): 55 s (112 atoms, 5 steps) and 57 s (111 atoms, 7 steps) on 16 vCPUs (Intel Xeon).", "r²SCAN single point, 4 runs (111 atoms): from 82 s to 4.2 min (both of those: 8 k-points, spin-polarised) on 16 vCPUs (Intel Xeon), summing to 9.9 min.", "r²SCAN single point (111 atoms, 8 k-points, spin-polarised): 4 s on one H100 GPU.", "r²SCAN single point, 4 runs: from 10 s (14 atoms, 128 k-points) to 98 s (111 atoms, 8 k-points) on 4 vCPUs, summing to 3.0 min.", "Together these used 3.6 vCPU-hours and 9 s of an H100.", "Its runs, timed or not, include those on the perfect crystal, but not any shared ones behind its element's energy."]}}